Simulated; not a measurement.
{"formula": "Na3Y3US8", "space_group": "R-3m", "property": "refractive index and optical absorption", "method": {"name": "r²SCAN by independent particles, moved to HSE06's gap, without excitons, local fields, phonons or spin–orbit coupling", "program": "dft", "known_error": "We have no test on magnets, and in our tests on 54 other crystals with direct gaps over 1.2 eV, it missed the refractive index measured below the gap by 3% on average."}, "notes": ["Spin–orbit coupling, which is left out, splits a partly filled f shell, and may change the gap and this spectrum markedly.", "The onsets share the error of HSE06's gap. We have no test on such magnets, and in our tests on four magnetic dioxides of actinides HSE06 missed the measured gap by 0.3 eV on average.", "The remaining notes are on the crystal's structure and ground state.", "A partly filled 5f shell has several states in r²SCAN, and a calculation can end in one that is up to 0.1 eV per atom above the lowest, with another gap and another ranking of the magnetic orders.", "The ground state's moments on uranium are the spins alone, without the orbital moments that spin–orbit coupling brings. The real moments on uranium, and their order, may be quite different, or they may vanish.", "r²SCAN puts the filled 5f levels of uranium too high and the empty ones too low, so the real gap may be much wider than r²SCAN's.", "r²SCAN can choose the wrong magnetic order, or give one to a crystal that really has none."], "caution": "Some of these results are doubtful; see the notes after them.", "values": {"refractive_index_at_long_wavelengths": 2.11, "electronic_permittivity": 4.46, "refractive_index_at_589_nm": 2.19, "refractive_index_at_589_nm_by_polarisation": {"across c": 2.24, "along c": 2.07}, "birefringence_at_long_wavelengths": 0.149, "birefringence_at_589_nm": 0.186, "abbe_number": null, "onset_of_direct_absorption_at_1_per_μm_eV": 2.78, "onset_above_band_gap_eV": 0.06, "onset_of_direct_absorption_at_10_per_μm_eV": 4.66, "direct_absorption_at_589_nm_per_μm": 0, "efficiency_of_an_ideal_solar_cell_0.5_μm_thick_by_direct_absorption_percent": 5.3}, "structure": {"cell": {"a": 7.991, "c": 19.887}, "sites": [["Na", "9d", 0.5, 0, 0.5], ["Y", "9e", 0.5, 0, 0], ["U", "3a", 0, 0, 0], ["S", "6c", 0, 0, 0.2574], ["S", "18h", 0.1648, 0.8352, 0.0742]], "relaxed_in": "r²SCAN", "starting_structure": "a calculated one from the Alexandria database"}, "ground_state": {"method": "r²SCAN", "program": "dft", "energy_above_hull_meV_per_atom": 18, "magnetic_order": "antiferromagnetic"}, "notes_on_the_results": {"notes": ["Every transition is moved up by 1.77 eV, which makes the least direct gap 2.73 eV, as in HSE06. That is also its band gap, to within 0.02 eV.", "The transition across r²SCAN's least direct gap is forbidden or nearly so: its Kane energy 2|p|²/m is under 0.01 eV. The first transition at that point whose mean Kane energy is 1 eV or more lies 3.00 eV higher.", "Some polarisation reaches 1 per μm at 2.74 eV, and at 3.34 eV all of them do, a spread of 0.60 eV. By axis, it is first reached at 2.75 eV across c and 3.33 eV along c. In between, the strongest absorption falls back to 0.38 per μm, at 2.93 eV.", "Up to 10 eV, the mean ε₂, smoothed by 0.1 eV, has peaks of 0.52 at 3.5 eV, 6.3 at 6.1 eV and 7.8 at 8.7 eV.", "The mean index rises by 0.0701 from 656 to 486 nm, for an Abbe number of 16.9, which doesn't count, since the crystal absorbs at or near those wavelengths.", "Sunlight (AM1.5G) offers 3.8 mA/cm² above the band gap of 2.72 eV, of which a film 500 nm thick on a mirror, with no reflection at its front, absorbs 2.4. With only the radiative loss of a perfect absorber with that gap, a film's efficiency would be 5.3%. That is as uncertain as the absorption near the edge.", "The shift exceeds the gap that it corrects, so the strength of the absorption near the edge is uncertain. Where that absorption is strong, the index is uncertain too, even at long wavelengths. In a magnet one shift for all transitions is crude, and those within an ion's own shell, which colour many such crystals, are missing. Its magnetic order, with its orbitals, has less symmetry than the given structure, and so adds to any difference between polarisations. Domains, or warmth, would average that part out. With uranium, spin–orbit coupling could lower the edge by anything from almost nothing to about 1.2 eV, and no value from this spectrum is corrected for that. If p, d or f levels of uranium form a band edge, spin–orbit coupling mixes them, which can brighten a weak or forbidden transition, though not one that parity forbids, and can shrink the spread between polarisations. r²SCAN misplaces the f levels of uranium, so the transitions from or to them are unreliable.", "The order of its spins splits polarisations that the given structure makes alike, so the spread of the onsets is unsure, and the birefringence may owe something to that order."]}, "run_times": {"this_property": ["HSE06 single point with band energies, with its SCF unconverged, 2 runs (30 atoms, 12 k-points, bands at 7 k-points, spin-polarised): 4.2 to 4.8 min each on 32 vCPUs (Intel Xeon).", "PBEsol+U single point, 2 runs (30 atoms, 4 k-points, spin-polarised): 23 s to 6.2 min each on 4 vCPUs (Intel Xeon).", "PBEsol+U search for the lowest filling of the orbitals (30 atoms, 4 k-points, spin-polarised, light settings): 7.4 min on 4 vCPUs (Intel Xeon).", "HSE06 single point with band energies (30 atoms, 12 k-points, bands at 7 k-points, spin-polarised): 21 min on 32 vCPUs (Intel Xeon).", "r²SCAN single point with independent-particle optics, with its SCF unconverged (30 atoms, 60 k-points, 188 empty bands, spin-polarised): 9.2 min on 16 vCPUs (Intel Xeon).", "r²SCAN single point with independent-particle optics (30 atoms, 60 k-points, 188 empty bands, k·p interpolation between the k-points, spin-polarised): 64 min on 32 vCPUs (Intel Xeon).", "r²SCAN single point with independent-particle optics (30 atoms, 60 k-points, 1 k-point for the optics, 98 empty bands, spin-polarised): 19 min on 16 vCPUs (Intel Xeon).", "Together these used 58 vCPU-hours."]}}